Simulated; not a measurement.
{"material": "HfO2 with Al on 6.25% of the cation sites and compensating vacancies on 1.56% of the O sites, with the dopants in quasi-random arrangement 3, stress-free", "series": ["HfO2 with 2 Al on cation sites and 1 anion vacancy, in a cell of 32 formula units, stress-free: the dopants' arrangement changes", "HfO2 with 2 X on cation sites and 1 anion vacancy, in a cell of 32 formula units, with the dopants in quasi-random arrangement 3, stress-free: the element X changes", "HfO2 with 2n Al on cation sites and n anion vacancies, in a cell of 32 formula units, with the dopants in quasi-random arrangement 3, stress-free: the number n changes"], "method": "Plane-wave PAW DFT in our DFT code, with static nuclei, in a neutral periodic cell of 32 formula units, Hf30Al2O63. Structures were searched with the learned potential PET-MAD, which also proposed the steps, and relaxed on r²SCAN+rVV10's forces at the k-point (¼, ¼, ¼). Values in r²SCAN, PBEsol and LDA are each relaxed again in that functional, on its own lattice, and HSE06's are single points on the r²SCAN+rVV10 structures. Energies, gaps and charges are taken on four k-points that include Γ, after a search for lower electronic states, which also tries spin in the main method, and in the others if the gap is narrow. A gap is between the last filled and the first empty level there, a defect's included. The smooth cutoff is centred at 570 eV, or 510 eV in HSE06. The cell's edges are free and its angles held. The polar phase's long axis is a, its polar and spacer layers alternate along b, and its polar axis is c. Space groups are those of the pure oxides. The starting state was tested for a plateau by relaxing its atoms further, towards 0.001 eV/Å, and then its cell if they moved, and any fall of over 0.5 meV per formula unit was kept. The reversed states and any minimum on a route weren't tested so. The cations are in one fixed quasi-random arrangement. Coordinations are Hoppe's effective ones, with their weighted bond lengths. The dopants' and vacancies' sites aren't searched again in the reversed state, so it can differ in energy. Uniform reversal is a climbing elastic band on which the rows of anions along c are held in step, as is the ions' net shift along a and b. The atoms are otherwise free. A barrier is its top over the starting state. That top wasn't tested for a second unstable direction, so a lower way may lie beside it. The polarisation is half the charge that a reversal moves along c, by Berry phases. Those phases, and the images' and the reversed state's energies, are at (¼, ¼, ¼). The steepest slope is the field along c at which the band's own path would run downhill throughout. Nothing is relaxed in a field, so it only estimates the intrinsic coercive field. Real films switch by nuclei and moving walls, at lower fields. The free path holds no atoms, and its barrier depends on the cell's size. It was searched with PET-MAD, on which its way between the saddles rests. The other methods have only the saddle that is highest in the main one.", "known_errors": ["The checks against measurements give mean differences, for r²SCAN+rVV10 unless another method is named. Our marks were set beforehand. A value's is in brackets, and changes between compositions or stresses have to be within 50% of their size, with 80% going the right way.", "The polarisation by the tetragonal route, against spontaneous ones inferred from Y-doped HfO2 films: 12% off on 3 values (mark 20%). This met our marks.", "That polarisation, against √3 times the remanent one of (111) HfO2 films with Ce, Y or Zr: 2.1 times as large on 5 values (mark 20%); the changes are 46% off; 2 of 2 go the right way. This missed our marks. A remanent value counts only the part of a film that is polar and switches.", "The steepest slope of a uniform reversal's energy against its polarisation, on the route where it's least, against the coercive fields along c of (111) HfO2 films with Ce, Y or Zr: 7.7 times as large on 5 values (mark 50%). This missed our marks. Films switch by nuclei and moving walls.", "Barriers have no measured values. Other dopants weren't checked, nor the effects of vacancies or strain.", "VASP's r²SCAN+rVV10 differs by 4% on 22 barriers (of 74 meV per formula unit on average).", "In undoped crystals, on 24 barriers (of 106 meV per formula unit on average), the differences from the RPA are 5% for r²SCAN+rVV10, 7% for r²SCAN, 5% for PBEsol, 9% for LDA and 12% for HSE06.", "The free path is searched twice, the second time harder, and the lower sound one is kept. ", "Our DFT code warns that the Berry phases' mesh is coarse, but 2×2×4 k-points changed 15 polarisations by 0.3% at most.", "Another quasi-random arrangement of the dopants changed 48 uniform barriers by 11% on average, and 37 meV per formula unit at most."], "doubts": ["Some of these results are doubtful; see the notes after them."], "starting_state": {"r²SCAN+rVV10": {"a_b_c_A": [5.223, 4.993, 5.038], "volume_per_cation_site_A3": 32.85, "by_element": {"Al": {"coordination": 5.2, "bond_A": 1.932, "bader_charge_e": 2.59}, "Hf": {"coordination": 6.6, "bond_A": 2.124, "bader_charge_e": 2.73}, "O": {"coordination": 3.3, "bond_A": 2.11, "bader_charge_e": -1.38}}, "mean_anion_shifts_from_fluorite_A": {"tetragonal_along_a": 0.351, "polar_along_c": 0.245, "antipolar_along_c": 0.265}}, "gap_eV": {"r²SCAN+rVV10": 4.3, "HSE06": 5.45}}, "uniform_reversal": {"by the tetragonal structure": {"motion": "The threefold oxygens go back through their fluorite sites, and the same layers end polar.", "polarisation_uC_per_cm2": {"r²SCAN+rVV10": 44.7, "r²SCAN": 42.3, "PBEsol": 45.6, "LDA": 48.3}, "steepest_slope_as_a_field_there_and_back_MV_per_cm": {"r²SCAN+rVV10": [14.5, 7.1], "r²SCAN": [13.7, 6.7], "PBEsol": [13.9, 7.7], "LDA": [14.6, 7.3]}, "r²SCAN+rVV10": {"tetragonal_minimum": "a distorted one, in which only 46% of the Hf and Zr that could have eight bonds keep them", "anions'_mean_travel_against_the_cations_A": 0.477, "effective_charge_of_an_anion_over_that_travel_e": -1.95, "images": {"charge_switched_uC_per_cm2": [0.0, 5.9, 13.3, 21.5, 29.6, 38.1, 45.7, 53.3, 62.1, 71.5, 77.2, 83.6, 89.5], "largest_force_left_eV_per_A": 0.04}}, "top": {"r²SCAN+rVV10": {"a_b_c_A": [5.209, 5.026, 5.039], "volume_per_cation_site_A3": 32.98, "by_element": {"Al": {"coordination": 4.6, "bond_A": 1.888}, "Hf": {"coordination": 6.3, "bond_A": 2.116, "bader_charge_e": 2.73}, "O": {"coordination": 3.2, "bond_A": 2.101, "bader_charge_e": -1.38}}, "mean_anion_shifts_from_fluorite_A": {"tetragonal_along_a": 0.328, "polar_along_c": -0.133, "antipolar_along_c": -0.144}}, "gap_eV": {"r²SCAN+rVV10": 4.29, "HSE06": 5.44}}}, "with the layers changing roles": {"motion": "The spacer layers turn polar as the polar ones turn into spacers. Halfway is the Pbcn structure, or the tetragonal one where the antipolar shift vanishes.", "HSE06_along_the_band": {"about": "The r²SCAN+rVV10 top is image 8, where the start is 0. HSE06 was run on each inner image whose r²SCAN+rVV10 energy over the start is positive and exceeds 80% of HSE06's at that top, and its highest counts as its top. Its own path wasn't relaxed."}, "another_way": "In r²SCAN+rVV10 this band keeps an antipolar shift halfway, as the Pbcn structure does. A second band to the same state, begun by the tetragonal structure, has a barrier of 47.8 meV per formula unit. So this route's other values aren't for the lowest way to that state.", "polarisation_uC_per_cm2": {"r²SCAN+rVV10": 45.3, "r²SCAN": 42.7, "PBEsol": 46.0, "LDA": 48.8}, "steepest_slope_as_a_field_there_and_back_MV_per_cm": {"r²SCAN+rVV10": [12.7, 12.2], "r²SCAN": [15.7, 10.6], "PBEsol": [12.6, 11.9], "LDA": [17.5, 15.8]}, "antipolar_shift_near_halfway_A": {"r²SCAN+rVV10": 0.38, "r²SCAN": 0.39, "PBEsol": 0.38, "LDA": 0.37}, "r²SCAN+rVV10": {"anions'_mean_travel_against_the_cations_A": 0.486, "effective_charge_of_an_anion_over_that_travel_e": -1.94, "images": {"charge_switched_uC_per_cm2": [0.0, 9.5, 19.7, 29.4, 37.7, 43.5, 46.2, 49.1, 56.5, 62.7, 71.0, 80.9, 90.6], "largest_force_left_eV_per_A": 0.07}}, "top": {"r²SCAN+rVV10": {"a_b_c_A": [5.473, 4.966, 5.098], "volume_per_cation_site_A3": 34.64, "by_element": {"Al": {"coordination": 5.3, "bond_A": 1.915}, "Hf": {"coordination": 5.7, "bond_A": 2.08, "bader_charge_e": 2.73}, "O": {"coordination": 2.9, "bond_A": 2.067, "bader_charge_e": -1.38}}, "mean_anion_shifts_from_fluorite_A": {"tetragonal_along_a": 0.473, "polar_along_c": -0.063, "antipolar_along_c": 0.308}}, "gap_eV": {"r²SCAN+rVV10": 4.32, "HSE06": 5.46}}}, "across the cation planes": {"motion": "The threefold oxygens go on through a plane of cations, by the Pbcm structure. That moves charge the opposite way to the other two routes.", "polarisation_uC_per_cm2": {"r²SCAN+rVV10": 73.1, "r²SCAN": 75.0, "PBEsol": 72.4, "LDA": 71.6}, "steepest_slope_as_a_field_there_and_back_MV_per_cm": {"r²SCAN+rVV10": [15.2, 15.1], "r²SCAN": [16.1, 15.8], "PBEsol": [15.9, 15.4], "LDA": [16.7, 15.9]}, "r²SCAN+rVV10": {"anions'_mean_travel_against_the_cations_A": 0.749, "effective_charge_of_an_anion_over_that_travel_e": -2.03, "images": {"charge_switched_uC_per_cm2": [0.0, 7.6, 18.7, 33.1, 51.8, 73.5, 94.6, 113.0, 127.6, 138.7, 146.3], "largest_force_left_eV_per_A": 0.06}}, "top": {"r²SCAN+rVV10": {"a_b_c_A": [5.225, 4.939, 4.956], "volume_per_cation_site_A3": 31.97, "by_element": {"Al": {"coordination": 5.2, "bond_A": 1.919, "bader_charge_e": 2.59}, "Hf": {"coordination": 6.2, "bond_A": 2.115, "bader_charge_e": 2.71}, "O": {"coordination": 3.1, "bond_A": 2.088, "bader_charge_e": -1.38}}, "mean_anion_shifts_from_fluorite_A": {"tetragonal_along_a": 0.366, "polar_along_c": 0.611, "antipolar_along_c": 0.611}}, "gap_eV": {"r²SCAN+rVV10": 3.9, "HSE06": 5.07}}}}, "easiest_uniform_route": {"r²SCAN+rVV10": "with the layers changing roles or by the tetragonal structure (within 2 meV)", "note": "r²SCAN+rVV10 counts the second band with the layers changing roles. The other methods have only the first bands."}, "r²SCAN+rVV10_structure_at_the_top_by_the_tetragonal_structure": {"cell_A": [[10.417, 0.0, 0.0], [0.0, 10.051, 0.0], [0.0, 0.0, 10.078]], "fractional_positions": {"Al": "0.9892 0.0008 0.0183; 0.2249 0.2529 0.5115", "Hf": "0.9965 0.0034 0.5263; 0.0033 0.2443 0.2704; 0.0136 0.2455 0.7826; 0.0005 0.5141 0.0177; 0.9908 0.5076 0.5227; 0.0044 0.7569 0.2557; 0.9884 0.7503 0.7661; 0.2620 0.0199 0.2946; 0.2631 0.0189 0.7629; 0.2352 0.2422 0.0347; 0.2554 0.5043 0.2777; 0.2550 0.4855 0.7505; 0.2515 0.7458 0.0304; 0.2401 0.7452 0.5227; 0.4781 0.0053 0.0345; 0.4974 0.0033 0.5307; 0.5141 0.2444 0.2827; 0.5178 0.2384 0.7830; 0.4820 0.4988 0.0208; 0.4903 0.4929 0.5212; 0.5069 0.7471 0.2781; 0.4963 0.7403 0.7751; 0.7668 0.9991 0.2768; 0.7672 0.0031 0.7837; 0.7392 0.2353 0.0319; 0.7439 0.2424 0.5271; 0.7627 0.5039 0.2772; 0.7575 0.5006 0.7781; 0.7299 0.7404 0.0242; 0.7337 0.7371 0.5264", "O": "0.1482 0.1279 0.1713; 0.1082 0.1247 0.4150; 0.1639 0.1504 0.6553; 0.1068 0.0959 0.9102; 0.0779 0.3611 0.1200; 0.1654 0.3573 0.3742; 0.0849 0.3803 0.6388; 0.1654 0.3580 0.8782; 0.1452 0.6221 0.1494; 0.1039 0.6206 0.3956; 0.1362 0.6311 0.6511; 0.0991 0.6582 0.9045; 0.0800 0.8647 0.0946; 0.1610 0.8659 0.3783; 0.0992 0.8883 0.6611; 0.3914 0.1392 0.1608; 0.3552 0.1519 0.4217; 0.4107 0.1126 0.6717; 0.3584 0.1373 0.9088; 0.3223 0.4031 0.1100; 0.4234 0.4080 0.3482; 0.3249 0.3816 0.5945; 0.4183 0.3941 0.8520; 0.3925 0.6424 0.1417; 0.3545 0.6438 0.3939; 0.3894 0.6235 0.6432; 0.3444 0.6257 0.8918; 0.3258 0.9011 0.1347; 0.4195 0.9021 0.3724; 0.3376 0.8858 0.6252; 0.3812 0.8782 0.8864; 0.6419 0.1032 0.1533; 0.6110 0.1099 0.4019; 0.6556 0.1042 0.6497; 0.6086 0.0989 0.9034; 0.5713 0.3402 0.1081; 0.6673 0.3538 0.3713; 0.5757 0.3381 0.6130; 0.6725 0.3459 0.8697; 0.6412 0.5988 0.1389; 0.6050 0.6103 0.3916; 0.6387 0.5977 0.6398; 0.5972 0.6068 0.8884; 0.5729 0.8467 0.1114; 0.6674 0.8512 0.3682; 0.5786 0.8424 0.6164; 0.6615 0.8479 0.8620; 0.9033 0.1078 0.1434; 0.8597 0.1358 0.3984; 0.9048 0.1297 0.6519; 0.8591 0.1452 0.8975; 0.8329 0.3677 0.1417; 0.9152 0.3920 0.3809; 0.8314 0.3868 0.6287; 0.9204 0.4021 0.8743; 0.8948 0.6189 0.1484; 0.8551 0.6403 0.3958; 0.8846 0.6300 0.6470; 0.8504 0.6398 0.8959; 0.8318 0.8649 0.1362; 0.9218 0.8973 0.3726; 0.8417 0.8800 0.6275; 0.9228 0.9024 0.8800"}}, "notes_on_the_results": {"doubts": ["In LDA the band with the layers changing roles turns sharply at its highest image, which thus wasn't climbing when the band ended. So that barrier is only that image's height, and may be no saddle's."]}, "run_times": ["tighter r²SCAN+rVV10 relaxations of the phases in our DFT code, 5 runs (95 atoms): 75 to 178 s each on 8 vCPUs (AMD EPYC, Intel Xeon).", "one route's r²SCAN+rVV10 relaxations and elastic bands in our DFT code, with starts and steps from PET-MAD, 4 runs (95 atoms): 449 to 842 s each on 16 vCPUs (AMD EPYC).", "a search for paths with PET-MAD, and its r²SCAN+rVV10 saddles in our DFT code, 2 runs (95 atoms): 1,181 to 1,932 s each on 16 vCPUs (AMD EPYC).", "r²SCAN+rVV10 single points in our DFT code, with a search for lower electronic states and Bader charges (95 atoms): 2,922 s on 8 vCPUs (Intel Xeon).", "the phases, bands and saddle relaxed again in r²SCAN, in our DFT code, with steps from PET-MAD (95 atoms): 3,337 s on 8 vCPUs (Intel Xeon).", "tighter r²SCAN relaxations of the phases in our DFT code (95 atoms): 392 s on 8 vCPUs (Intel Xeon).", "r²SCAN single points in our DFT code, with a search for lower electronic states (95 atoms): 759 s on 8 vCPUs (AMD EPYC).", "the phases, bands and saddle relaxed again in PBEsol, in our DFT code, with steps from PET-MAD (95 atoms): 1,420 s on 8 vCPUs (AMD EPYC).", "tighter PBEsol relaxations of the phases in our DFT code (95 atoms): 263 s on 8 vCPUs (Intel Xeon).", "PBEsol single points in our DFT code, with a search for lower electronic states (95 atoms): 207 s on 8 vCPUs (AMD EPYC).", "the phases, bands and saddle relaxed again in LDA, in our DFT code, with steps from PET-MAD (95 atoms): 1,616 s on 8 vCPUs (Intel Xeon).", "tighter LDA relaxations of the phases in our DFT code (95 atoms): 203 s on 8 vCPUs (Intel Xeon).", "LDA single points in our DFT code, with a search for lower electronic states (95 atoms): 218 s on 8 vCPUs (Intel Xeon).", "HSE06 single points in our DFT code, with a search for lower electronic states (95 atoms): 3,424 s on 16 vCPUs (Intel Xeon).", "r²SCAN+rVV10 single points in our DFT code, with a search for lower electronic states and Berry phases (95 atoms): 927 s on 16 vCPUs (AMD EPYC).", "r²SCAN single points in our DFT code, with a search for lower electronic states and Berry phases (95 atoms): 3,936 s on 8 vCPUs (Intel Xeon).", "PBEsol single points in our DFT code, with a search for lower electronic states and Berry phases (95 atoms): 783 s on 8 vCPUs (Intel Xeon).", "LDA single points in our DFT code, with a search for lower electronic states and Berry phases (95 atoms): 911 s on 8 vCPUs (Intel Xeon).", "one route's r²SCAN+rVV10 relaxations and elastic bands in our DFT code, with starts and steps from PET-MAD (95 atoms): 920 s on 8 vCPUs (Intel Xeon).", "r²SCAN+rVV10 single points in our DFT code, with a search for lower electronic states (95 atoms): 412 s on 8 vCPUs (Intel Xeon).", "HSE06 single points in our DFT code, with a search for lower electronic states, 2 runs (95 atoms): 14 to 76 s each on one H100."]}